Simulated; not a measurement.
{"formula": "Ag2CdSnSe4", "space_group": "I-42m", "property": "surface energy and band edges", "of": {"face": "(0 0 1)", "termination": "half a plane of Ag, with 2 Se at 1.56 Å beneath it as cut"}, "method": {"name": "r²SCAN+rVV10 on a slab, with HSE06 for the band edges that are marked so", "program": "dft", "known_error": "In our tests on ten faces, ionisation energies were on average 0.4 eV off in HSE06 and 0.8 in r²SCAN, and up to 1.1 and 1.7 too low (MgO), and seven faces' affinities 0.3 and 0.4 eV off on average, and up to 0.9 and 1.2; the surface energy is untested."}, "notes": ["The cut leaves half of one plane on each side, and a face that ends in a whole plane can have very different values.", "The cut breaks 11.2 Ag–Se (2.62 Å) bonds per nm², for the two new faces together.", "The slab is bare and stoichiometric. A learned potential (PET-OMat) chose its cut and starting positions, from which r²SCAN+rVV10 relaxed it, with its middle held. A reconstruction may have been missed.", "The remaining notes are on the crystal's structure and ground state.", "The ground state's two gaps alone don't show whether spin–orbit coupling has inverted the bands.", "r²SCAN+rVV10 puts Cu's and Ag's filled d levels too high, so such a compound's gap is typically 0.6 to 1.1 eV too narrow, and can close."], "caution": "Some of these results are doubtful; see the notes after them.", "structure": {"cell": {"a": 5.971, "c": 12.358}, "sites": [["Ag", "4d", 0, 0.5, 0.25], ["Cd", "2a", 0, 0, 0], ["Sn", "2b", 0, 0, 0.5], ["Se", "8i", 0.2422, 0.2422, 0.376]], "relaxed_in": "r²SCAN+rVV10", "starting_structure": "a calculated one from the Open Quantum Materials Database", "slab": {"atoms": 32, "thickness_A": 24.7, "surface_cell": {"a": 5.97, "b": 5.97, "gamma": 90.0}}}, "values": {"surface_energy_J_per_m2": 0.32, "ionisation_energy_eV": 5.2, "electron_affinity_eV": 5.06, "ionisation_energy_hse06_eV": 5.51, "electron_affinity_hse06_eV": 4.79, "gap_at_face_eV": 0.14, "tensile_surface_stress_averaged_over_directions_N_per_m": 0.3, "outer_atoms_move_out_from_slab_middle_A": {"Ag": -1.36}}, "ground_state": {"method": "r²SCAN+rVV10", "program": "dft", "energy_above_hull_meV_per_atom": 14, "magnetic_order": "none"}, "notes_on_the_results": {"notes": ["Relaxing moves Ag atoms by up to 1.4 Å, so the values are of a face that has rearranged, and may no longer end as it was cut.", "The values leave out spin–orbit coupling, which takes the crystal's gap from 0.14 to 0.08 eV, and can move both band edges. If it inverts the bands, the real face may have states that cross the gap.", "The remaining notes are on the crystal's structure and ground state.", "Learned potentials relaxed some other structures of this formula and put them higher, and DFT didn't calculate them, so one may still be lower."]}, "run_times": {"this_property": ["The learned potential PET-OMat, first guess at the structure, which DFT may not use (8 atoms): 8 s on 4 vCPUs (AMD EPYC).", "The learned potential PET-OMat, screening and relaxations of candidate slabs, 3 runs (at most 128 atoms): from 58 s (1 face) to 3.1 min (13 faces) on 16 vCPUs, summing to 6.0 min.", "r²SCAN+rVV10 relaxation in a fixed cell, 6 runs (cell with vacuum): from 33 s (24 atoms, 16 k-points, 4 steps) to 2.8 min (64 atoms, 8 k-points, 7 steps) on 16 vCPUs (AMD EPYC), summing to 8.3 min.", "r²SCAN+rVV10 single point, 14 runs: from 11 s (8 atoms, 160 k-points) to 6.5 min (96 atoms, 25 k-points, cell with vacuum) on 16 vCPUs (AMD EPYC), summing to 20 min.", "r²SCAN+rVV10 single point, 3 runs: from 20 s to 26 s (both of those: 8 atoms, 150 k-points) on 4 vCPUs (AMD EPYC), summing to 69 s.", "r²SCAN+rVV10 single point with band energies, 3 runs (cell with vacuum): from 48 s (32 atoms, 25 k-points, bands at 28 k-points) to 3.7 min (64 atoms, 10 k-points, bands at 18 k-points) on 16 vCPUs (AMD EPYC), summing to 7.0 min.", "r²SCAN+rVV10 single point with band energies (8 atoms, 75 k-points, bands at 1 k-point): 24 s on 4 vCPUs (Intel Xeon).", "HSE06 single point with band energies, 2 runs (8 atoms, 75 k-points): 45 s (bands at 1 k-point) and 45 s (bands at 3 k-points) on 16 vCPUs (AMD EPYC).", "HSE06 single point, 3 runs: from 39 s (8 atoms, 75 k-points) to 18 min (32 atoms, 6 k-points, cell with vacuum) on 16 vCPUs (AMD EPYC), summing to 26 min.", "HSE06 single point (40 atoms, 3 k-points, cell with vacuum): 11 min on 32 vCPUs (AMD EPYC).", "Together these used 24 vCPU-hours.", "These runs were for 4 cuts of its faces together."]}}